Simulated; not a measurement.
{"formula": "CrPt6Cu5", "space_group": "Immm", "property": "relaxed structure and formation energy", "method": {"name": "r²SCAN", "program": "our DFT code", "known_error": "On magnetic metals in our tests, it missed measured formation enthalpies by 0.08 eV per atom and volumes by 2% on average. Its competing phases and elements may have used any of our builds. Put on one zero, their energies agreed within 0.13 meV per atom in nine of ten, but about one magnetic run in fifty ended in another state."}, "notes": ["A learned potential took the relaxation's first steps, and DFT finished it. No distortion of lower symmetry was looked for, except any that an order of spins or orbitals brings, so the crystal may be unstable against one.", "The values with spin–orbit coupling rest on a further run, with no atom moved and the spins started along c. All the others leave it out. In our tests on six compounds, our DFT code and VASP differed by 0.01 eV per atom on average in the coupling's effect on the formation energy.", "The hull is built from a list of measured and predicted phases of these elements, in the same method. Most of those were relaxed by a learned potential and then loosely by DFT, which in a few left the potential's cell as it was.", "In our tests the cohesive energies of 22 transition metals missed by 0.4 eV per atom on average, and a compound carries its elements' errors in proportion.", "The states at the Fermi level are averaged over about 0.1 eV.", "A label such as Pt1 counts that element's sites, in the structure's order.", "The formation energy is relative to antiferromagnetic bcc Cr, fcc Pt and fcc Cu.", "Our list of phases has no other structure of this formula, so none was compared.", "r²SCAN puts the magnetic metals Cr, Fe and Co too low in energy beside many of their compounds, so one that has been made can seem unstable, most of all where that element is among its competing phases. In our tests, the formation energies of CoSb, Co₂P, Zr₂Co, HfCo₂, FeGe, FeSi and Cr₃Si lay about 0.1 to 0.2 eV per atom above measured ones, but those of Pt's alloys with Cr or Fe (CrPt₃, FePt, FePt₃ and Fe₃Pt) lay about as far below.", "r²SCAN can give a metal moments that are too large, or that the real one lacks, and can choose the wrong order."], "caution": "Some of these results are doubtful; see the notes after them.", "structure": {"cell": {"a": 3.887, "b": 7.179, "c": 11.693}, "sites": [["Cr", "2a", 0, 0, 0], ["Pt", "4h", 0, 0.2525, 0.5], ["Pt", "8l", 0, 0.2487, 0.1665], ["Cu", "2d", 0.5, 0, 0.5], ["Cu", "4i", 0, 0, 0.3336], ["Cu", "4j", 0.5, 0, 0.1687]], "relaxed_in": "r²SCAN", "before_relaxation": {"source": "a calculated one from the Alexandria database", "space_group": "Immm", "cell": {"a": 3.913, "b": 7.281, "c": 11.767}, "sites": [["Cr", "2a", 0, 0, 0], ["Pt", "4h", 0, 0.2555, 0.5], ["Pt", "8l", 0, 0.2474, 0.1661], ["Cu", "2d", 0.5, 0, 0.5], ["Cu", "4i", 0, 0, 0.3347], ["Cu", "4j", 0.5, 0, 0.1688]]}}, "values": {"formation_energy_eV_per_atom": -0.226, "energy_above_hull_meV_per_atom": 11, "cohesive_energy_eV_per_atom": 4.98, "band_gap_eV": 0.0, "states_at_fermi_level_per_eV_per_atom": 0.58, "unenhanced_sommerfeld_coefficient_mJ_per_K2_per_mol_of_atoms": 1.37, "density_g_per_cm3": 15.68, "volume_Å3_per_atom": 13.59, "magnetic_order": "antiferromagnetic", "kind_of_order_is_decided_in_this_method": false, "net_moment_μB_per_formula_unit": 0.0, "formation_energy_with_spin_orbit_eV_per_atom": -0.21, "band_gap_with_spin_orbit_eV": 0.0, "states_at_fermi_level_with_spin_orbit_per_eV_per_atom": 0.62, "dimensions_of_bonding": 3, "is_polar": false, "nearest_neighbours_Å": {"Cr–Pt": 2.63, "Pt–Cu": 2.64}, "neighbours": {"Cr": "8 Pt (4 at 2.63 and 4 at 2.64 Å) and 4 Cu at 2.77 Å [cuboctahedron]", "Pt1": "2 Cr at 2.63 Å, 6 Cu (2 at 2.65 and 4 at 2.66 Å) and 4 Pt at 2.75 Å [cuboctahedron]", "Pt2": "7 Cu (3 at 2.64 and 4 at 2.65 Å), 1 Cr at 2.64 Å and 4 Pt (2 at 2.75 and 2 at 2.76 Å) [cuboctahedron]", "Cu1": "8 Pt (4 at 2.65 and 4 at 2.66 Å) and 4 Cu at 2.75 Å [cuboctahedron]", "Cu2": "8 Pt (6 at 2.65 and 2 at 2.66 Å) and 4 Cu (2 at 2.74 and 2 at 2.75 Å) [cuboctahedron]", "Cu3": "8 Pt (6 at 2.64 and 2 at 2.65 Å), 2 Cu at 2.74 Å and 2 Cr at 2.77 Å [cuboctahedron]"}, "shortest_distances_of_other_pairs_Å": {"Cr–Cr": 3.89}, "lowest_mixture_of_other_formulas": [{"formula": "PtCu", "space_group": "R-3m", "share_of_atoms": 0.583, "formation_energy_eV_per_atom": -0.184, "structure_is_from": "the Materials Project"}, {"formula": "CrPt2", "space_group": "I4/mmm", "share_of_atoms": 0.25, "formation_energy_eV_per_atom": -0.413, "structure_is_from": "our own calculations"}, {"formula": "PtCu3", "space_group": "Pm-3m", "share_of_atoms": 0.167, "formation_energy_eV_per_atom": -0.158, "structure_is_from": "the Materials Project"}], "energy_above_that_mixture_meV_per_atom": 11}, "notes_on_the_results": {"notes": ["The magnetic order is undecided, since the lowest states are too close to rank with confidence."]}, "run_times": {"relaxation_and_ground_state": ["The learned potential PET-OMat, first guess at the structure, which DFT may not use (12 atoms): 9 s on 4 vCPUs (AMD EPYC).", "Our DFT code, r²SCAN single point, 2 runs (12 atoms): 17 s (72 k-points, spin-polarised) and 20 s (300 k-points, light settings) on 4 vCPUs (AMD EPYC).", "Our DFT code, r²SCAN single point, 13 runs (spin-polarised): from 11 s (12 atoms, 300 k-points, light settings) to 3.4 min (48 atoms, 192 k-points) on 16 vCPUs (AMD EPYC), summing to 11 min.", "Our DFT code, r²SCAN relaxation, 2 runs (spin-polarised): 21 s (12 atoms, 288 k-points, 5 steps) and 5.3 min (48 atoms, 192 k-points, 4 steps) on 16 vCPUs (AMD EPYC).", "Our DFT code, r²SCAN single point with band energies (24 atoms, 384 k-points, bands at 232 k-points, spin-polarised): 3.1 min on 16 vCPUs (AMD EPYC).", "Our DFT code, r²SCAN single point with density of states (24 atoms, 64 k-points, 512-point k-mesh for the density of states, spin-polarised): 2.4 min on 16 vCPUs (AMD EPYC).", "Our DFT code, r²SCAN+SOC single point with density of states (24 atoms, 64 k-points, 512-point k-mesh for the density of states): 3.9 min on 16 vCPUs (AMD EPYC).", "Together these used 7.0 vCPU-hours."]}}